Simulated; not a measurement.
{"formula": "HfNbB3", "space_group": "Cmcm", "property": "electric field gradients and quadrupole couplings", "method": {"name": "r²SCAN", "program": "dft", "known_error": "In our tests on 74 crystals, 83 quadrupole couplings of various elements lay typically 10% from the measured ones, and within 25% four times in five, though small ones can be far off."}, "notes": ["The gradients are for atoms at rest. Vzz is the tensor's principal value of largest size. A coupling is the size of eQVzz/h, for the isotope's tabulated quadrupole moment Q (Stone, IAEA, INDC(NDS)-0833, 2021). A site's number counts its element's sites in the structure's order.", "Spin–orbit coupling is left out, which can move the gradients at and beside Hf. In our tests it moved some heavy elements' by next to nothing, and Bi's in Bi₂Se₃ by over half."], "caution": "Some of these results are doubtful; see the notes after them.", "structure": {"cell": {"a": 3.389, "b": 19.614, "c": 3.156}, "sites": [["Hf", "4c", 0, 0.0698, 0.25], ["Nb", "4c", 0, 0.796, 0.25], ["B", "4c", 0, 0.3838, 0.25], ["B", "4c", 0, 0.4767, 0.25], ["B", "4c", 0, 0.6654, 0.25]], "relaxed_in": "r²SCAN", "starting_structure": "a calculated one, made by putting other elements into a structure from the Materials Project or the Crystallography Open Database and relaxing it with the learned potential PET-OMat"}, "values": {"sites": {"Hf": {"Vzz_1e21_V_per_m2": 8.47, "asymmetry": 0.1, "isotope": "177Hf", "quadrupole_coupling_size_MHz": 690, "highest_NQR_line_MHz": 148}, "Nb": {"Vzz_1e21_V_per_m2": 5.18, "asymmetry": 0.13, "isotope": "93Nb", "quadrupole_coupling_size_MHz": 40.1, "highest_NQR_line_MHz": 6.67}, "B1": {"Vzz_1e21_V_per_m2": -0.13, "asymmetry": 0.66, "Vzz_axis": "along a", "isotope": "11B", "quadrupole_coupling_size_MHz": 0.128, "highest_NQR_line_MHz": 0.068}, "B2": {"Vzz_1e21_V_per_m2": -0.11, "asymmetry": 0.69, "Vzz_axis": "along a", "isotope": "11B", "quadrupole_coupling_size_MHz": 0.11, "highest_NQR_line_MHz": 0.059}, "B3": {"Vzz_1e21_V_per_m2": 0.16, "asymmetry": 0.46, "Vzz_axis": "along c", "isotope": "11B", "quadrupole_coupling_size_MHz": 0.158, "highest_NQR_line_MHz": 0.082}}}, "ground_state": {"method": "r²SCAN", "program": "dft", "energy_above_hull_meV_per_atom": 13, "magnetic_order": "none"}, "notes_on_the_results": {"notes": ["By Löwdin's projections, B1's p orbital along the axis of Vzz holds 0.92 electrons, and the two across it 0.84 each on average; B2's p orbital along the axis of Vzz holds 0.93 electrons, and the two across it 0.84 each on average; B3's p orbital along the axis of Vzz holds 0.81 electrons, and the two across it 0.90 each on average. These counts move charge from anions to cations, so they compare only between sites with like neighbours, and to about 0.03 electron. In our tests an imbalance of under 0.2 electron followed the gradient poorly.", "At Hf and Nb, a coarser mesh of k-points may change the gradient by up to a quarter, or by 0.04 × 10²¹ V/m² where it is small."]}, "run_times": {"this_property": ["r²SCAN single point with electric field gradients, 2 runs (10 atoms): 12 s (1,760 k-points) and 23 s (3,750 k-points) on 16 vCPUs (AMD EPYC).", "r²SCAN single point (10 atoms, 810 k-points): 30 s on 4 vCPUs (AMD EPYC).", "Together these used 11 vCPU-minutes."]}}